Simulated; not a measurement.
{"formula": "YZrTe4", "space_group": "P2/m", "property": "relaxed structure and formation energy", "method": {"name": "r²SCAN+rVV10", "program": "dft", "known_error": "On layered crystals in our tests, it missed measured formation enthalpies by 0.08 eV per atom and volumes by 1.9% on average. Its competing phases and elements may have used any of our builds. Put on one zero, their energies agreed within 0.13 meV per atom in nine of ten, but about one magnetic run in fifty ended in another state."}, "notes": ["A learned potential took the relaxation's first steps, and DFT finished it. No distortion of lower symmetry was looked for, except any that an order of spins or orbitals brings, so the crystal may be unstable against one.", "The values with spin–orbit coupling rest on a further run, with no atom moved. All the others leave it out.", "The hull is built from a list of measured and predicted phases of these elements, in the same method. Most of those were relaxed by a learned potential and then loosely by DFT, which in a few left the potential's cell as it was.", "In our tests the cohesive energies of 22 transition metals missed by 0.4 eV per atom on average, and a compound carries its elements' errors in proportion.", "The states at the Fermi level are averaged over about 0.1 eV.", "A label such as Te1 counts that element's sites, in the structure's order.", "The formation energy is relative to hcp Y (ferromagnetic in r²SCAN+rVV10, unlike the real metal; the moments lower that metal by about 40 meV per Y atom), ω-Zr (lower in r²SCAN+rVV10 than its usual form) and trigonal Te.", "Our list of phases has no other structure of this formula, so none was compared."], "values": {"formation_energy_eV_per_atom": -1.135, "energy_above_hull_meV_per_atom": 109, "cohesive_energy_eV_per_atom": 4.52, "band_gap_eV": 0.0, "states_at_fermi_level_per_eV_per_atom": 0.41, "unenhanced_sommerfeld_coefficient_mJ_per_K2_per_mol_of_atoms": 0.96, "density_g_per_cm3": 5.85, "volume_Å3_per_atom": 32.66, "magnetic_order": "none", "formation_energy_with_spin_orbit_eV_per_atom": -1.142, "band_gap_with_spin_orbit_eV": 0.0, "states_at_fermi_level_with_spin_orbit_per_eV_per_atom": 0.39, "dimensions_of_bonding": 2, "is_polar": false, "nearest_neighbours_Å": {"Zr–Te": 2.9, "Y–Te": 3.03}, "neighbours": {"Y": "6 Te (4 at 3.03 and 2 at 3.04 Å) [YTe₆ octahedron, angles 85 to 95°]", "Zr": "6 Te (2 at 2.90 and 4 at 2.91 Å) [ZrTe₆ octahedron, angles 86 to 94°]", "Te1": "2 Zr at 2.91 Å and 1 Y at 3.04 Å", "Te2": "1 Zr at 2.90 Å and 2 Y at 3.03 Å"}, "lowest_mixture_of_other_formulas": [{"formula": "Y2Te3", "space_group": "Fddd", "share_of_atoms": 0.417, "formation_energy_eV_per_atom": -1.685, "structure_is_from": "the Materials Project"}, {"formula": "ZrTe3", "space_group": "P2_1/m", "share_of_atoms": 0.333, "formation_energy_eV_per_atom": -0.831, "structure_is_from": "the Materials Project"}, {"formula": "ZrTe2", "space_group": "P-3m1", "share_of_atoms": 0.25, "formation_energy_eV_per_atom": -1.057, "structure_is_from": "the Materials Project"}], "energy_above_that_mixture_meV_per_atom": 109}, "structure": {"cell": {"a": 6.653, "b": 4.089, "c": 7.203, "beta": 90.23}, "sites": [["Y", "1a", 0, 0, 0], ["Zr", "1f", 0, 0.5, 0.5], ["Te", "2m", 0.2634, 0, 0.3462], ["Te", "2n", 0.2707, 0.5, 0.8169]], "relaxed_in": "r²SCAN+rVV10", "before_relaxation": {"source": "a calculated one from the Alexandria database", "space_group": "P2/m", "cell": {"a": 6.801, "b": 4.088, "c": 7.227, "beta": 90.55}, "sites": [["Y", "1a", 0, 0, 0], ["Zr", "1f", 0, 0.5, 0.5], ["Te", "2m", 0.2617, 0, 0.3474], ["Te", "2n", 0.2682, 0.5, 0.8172]]}}, "notes_on_the_results": {"notes": ["Through its 6 Te, Y shares edges with 2 Y and 4 Zr. Through its 6 Te, Zr shares edges with 4 Y and 2 Zr.", "The strongest bonds, judged by their lengths, form layers, and the shortest contact between those is Te–Te at 3.84 Å.", "No lower state came from starting with parallel spins."]}, "run_times": {"relaxation_and_ground_state": ["The learned potential PET-MAD, first guess at the structure, which DFT may not use (6 atoms): 18 s on 4 vCPUs (AMD EPYC).", "r²SCAN+rVV10 single point, 2 runs (6 atoms): 8 s (168 k-points, light settings) and 11 s (48 k-points, spin-polarised) on 4 vCPUs (Intel Xeon).", "r²SCAN+rVV10 single point, 2 runs (6 atoms, 168 k-points, spin-polarised, light settings): 7 to 8 s each on 16 vCPUs (AMD EPYC).", "r²SCAN+rVV10 relaxation, 2 runs (6 atoms): 17 s (180 k-points, 7 steps) and 19 s (450 k-points, 6 steps) on 16 vCPUs (AMD EPYC).", "r²SCAN+rVV10 single point with band energies (6 atoms, 216 k-points, bands at 323 k-points): 9 s on 16 vCPUs (AMD EPYC).", "r²SCAN+rVV10 single point with density of states (6 atoms, 96 k-points, 768-point k-mesh for the density of states): 10 s on 16 vCPUs (Intel Xeon).", "r²SCAN+rVV10+SOC single point with density of states (6 atoms, 96 k-points, 768-point k-mesh for the density of states): 26 s on 16 vCPUs (AMD EPYC).", "Together these used 28 vCPU-minutes."]}}